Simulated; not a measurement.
{"property": "XPS core-level shifts at a defect", "host": "rutile TiO₂", "formula": "TiO2", "space_group": "P4_2/mnm", "defect": "Mg on a site of Ti", "symbol": "Mg_Ti(-2)", "charge": -2, "series": ["Core-level shifts of the host's atoms around a guest on a site of Ti in rutile TiO₂"], "method": "Every value is calculated by DFT, and not measured, in the plane-wave PAW program VASP 6.6.1. The cell has 144 sites, on a lattice from r²SCAN in our DFT code, with one mean-value k-point, a cutoff of 410 eV and the PAW files Mg_GW, O and Ti_sv. The start is the lowest state of this charge in an earlier search of many sites, shapes and spins, in r²SCAN and HSE06. Its relaxation is in the meta-GGA r²SCAN, as a closed shell. That state's bonds, charges and core levels are used to choose at most three atoms, within 5.5 Å of the defect. On that structure, r²SCAN, the screened hybrid HSE06 and the GGA PBEsol give each one's binding energy as the difference of two total energies (ΔSCF), without and with a whole core hole. Its electron leaves the cell, the valence electrons relax, and the atoms and the other core electrons are held. The hole has no spin, and there is no spin–orbit coupling. Such an energy holds a constant of the PAW file, so only its shift is given, from a reference in the same supercell. Our own code aligns each cell with the perfect one by its far atoms' core levels, and takes out the potential of a charged defect's images, as Kumagai and Oba's point charges (Phys. Rev. B 89, 195205) in the crystal's calculated static permittivity. Bader charges are from critic2, with the smooth valence density summed in the whole density's basins, so they can differ from all-electron ones. The warm-ups start from neutral atoms' density, which in a charged cell draws a harmless warning from VASP's mixer (BRMIX).", "definitions": "A positive shift is to a higher binding energy. It's that between two peaks of one sample, with one Fermi level, in the limit of few defects. A defect that moves the Fermi level also moves all the peaks together, which isn't counted. A charged defect's own potential is counted, with no screening by free carriers or by a nearby defect of the other sign. The initial-state part is from the Kohn–Sham core level in the ground state, and the screening part is the rest, which is negative where the electrons screen the hole better than at the reference. The final state is the one that an SCF with a closed shell reached, and there are no satellites, widths or intensities. Few atoms lie beside a dilute defect, so a shift doesn't show that its peak could be seen. A small v is a vacancy.", "lab_check": "This method missed its lab check, whose mark was a mean miss of 25%. On 36 shifts of a host's atom with one or two known bonds changed, r²SCAN's mean miss was 0.63 eV, or 56% of the measured shifts' mean size (59% in HSE06 and 52% in PBEsol). Of the 34 that were measured at 0.3 eV or more, it gave 33 the right sign and 1 almost no shift, but it gave the smaller shift of Si–H in silicon the wrong sign. All are lines of O, C, Si, Ge or As, so no metal's line was checked, and none was measured at a lone defect in a bulk crystal. They are of the same bond at a surface, at an interface or in a film, where its strain, screening and charge differ. Our shift was too large in 13 of the 14 where our defect was charged (mostly O–H), and too small in 15 of the 22 where it was neutral. On 6 shifts between two forms of a guest, mostly in heavily doped or implanted samples, r²SCAN's mean miss was 2.55 eV (89%), with every sign right. Most of that miss is from two shifts in SiO₂ between forms of opposite charge, which it made about 2.5 times too large.", "known_error": "In our tests in r²SCAN, a cell about twice as large moved 35 shifts at 16 charged defects by a mean 0.02 eV (1.5% of their mean size) and at most 0.08, and 12 shifts at 6 neutral ones by a mean 0.04 eV (6%) and at most 0.15, at a deep defect in silicon. A cutoff of 600 eV with harder PAW files for the light elements moved 20 shifts by a mean 0.01 eV (0.7%). Like atoms' core levels in the perfect cells differ by up to 0.04 eV, and mostly by under 0.01, so a shift of under 0.1 eV means little. Searching 61 defects again, with three times the random moves, found a lower state at 7 of their 183 stable charges (4%).", "notes": ["Mg's own line isn't given, as this defect is the reference for Mg's other forms in this crystal."], "lines": [{"line": "O 1s", "atom": "O5", "which": "the O whose bonds the defect changes most, or one of several such, which is on or near a site of its own, 2.0 Å from the nearest part of the defect", "neighbours_in_r²SCAN": "2 Ti at 1.87 to 1.88 Å and 1 Mg at 2.04 Å", "Bader_charge_in_r²SCAN_e": -1.19, "against": "the line of O in the perfect crystal", "shift_eV": {"r²SCAN": -0.2, "HSE06": -0.26, "PBEsol": -0.17}, "agreement_between_methods": "The three methods agree on the sign. They span 0.09 eV, or 43% of their mean size.", "parts_in_r²SCAN_eV": {"initial_state": -0.32, "screening": 0.12}, "alignment_and_images_included_in_r²SCAN_eV": -0.03, "reference_sites_in_r²SCAN": [{"neighbours": "3 Ti at 1.95 to 1.98 Å", "Bader_charge_e": -1.17}]}, {"line": "Ti 2p", "atom": "Ti8", "which": "of the Ti at and around the defect, the one with the largest initial-state shift, which is on or near a site of its own, 2.9 Å from the nearest part of the defect", "neighbours_in_r²SCAN": "6 O at 1.88 to 2.00 Å", "Bader_charge_in_r²SCAN_e": 2.33, "against": "the line of Ti in the perfect crystal", "shift_eV": {"r²SCAN": -0.16, "HSE06": -0.2, "PBEsol": -0.14}, "agreement_between_methods": "The three methods agree on the sign. They span 0.06 eV, or 36% of their mean size.", "parts_in_r²SCAN_eV": {"initial_state": -0.21, "screening": 0.05}, "alignment_and_images_included_in_r²SCAN_eV": -0.03, "reference_sites_in_r²SCAN": [{"neighbours": "6 O at 1.95 to 1.98 Å", "Bader_charge_e": 2.34}]}], "structure_in_r²SCAN": {"shape": "One Mg lies on a 6-fold site of Ti, with 6 O at 2.03 to 2.04 Å.", "largest_force_eV_per_Å": 0.02, "triplet_above_the_closed_shell_at_this_structure_and_k_point_eV": 2.36, "nearest_and_most_shifted_atoms": {"columns": "atom, x, y and z (Å from the defect's middle), Bader charge (e), and initial-state shift (eV; O 1s and Ti 2p) from its own site in the perfect crystal, or for one of the defect's own atoms from its reference", "rows": ["Mg1 0.000 0.000 0.000 +1.69 –", "O2 1.436 1.436 0.000 -1.17 -0.18", "O3 -1.436 -1.437 0.001 -1.17 -0.18", "O4 -0.928 0.928 1.564 -1.19 -0.32", "O5 0.928 -0.929 -1.564 -1.19 -0.32", "O6 0.927 -0.930 1.565 -1.19 -0.32", "O7 -0.928 0.929 -1.565 -1.19 -0.32", "Ti8 0.002 0.002 -2.910 +2.33 -0.21", "Ti9 -0.001 -0.002 2.911 +2.33 -0.21", "O10 3.187 -1.391 0.000 -1.18 +0.01", "O11 -3.188 1.390 0.000 -1.18 +0.01", "O12 -1.389 3.190 -0.001 -1.18 +0.01", "O13 1.388 -3.191 0.000 -1.18 +0.01", "Ti14 -2.244 2.253 1.475 +2.33 -0.12", "Ti15 2.245 -2.253 1.476 +2.33 -0.12", "Ti16 2.245 -2.253 -1.475 +2.33 -0.12"]}, "primitive_cell_Å": ["0.0000 0.0000 2.9532", "4.5962 0.0000 0.0000", "0.0000 4.5962 0.0000"], "supercell_matrix": [[3, 0, 2], [-3, 2, 0], [-3, 0, 2]], "nearest_image_Å": 12.8}, "run_times": ["r²SCAN relaxation in VASP, with core levels and a triplet's single point (144 atoms): 1,209 s on 16 vCPUs (AMD EPYC).", "r²SCAN relaxation of the perfect cell in VASP, with core levels and Bader charges (144 atoms): 364 s on 16 vCPUs (AMD EPYC).", "r²SCAN single point in VASP, and its Bader charges in critic2, 2 runs (144 atoms): 232 to 256 s each on 16 vCPUs (AMD EPYC, Intel Xeon).", "r²SCAN single points without a core hole and with each, in VASP, from a semilocal warm-up, 3 runs (144 atoms): 408 to 1,558 s each on 16 vCPUs (AMD EPYC, Intel Xeon).", "HSE06 single point without a core hole, in VASP, from a semilocal warm-up, 2 runs (144 atoms): 1,657 to 1,764 s each on 16 vCPUs (AMD EPYC).", "HSE06 single point with a core hole, in VASP, from a semilocal warm-up, 4 runs (144 atoms): 1,490 to 5,974 s each on 16 vCPUs (AMD EPYC).", "PBEsol single points without a core hole and with each, in VASP, from a semilocal warm-up, 3 runs (144 atoms): 265 to 1,015 s each on 16 vCPUs (AMD EPYC, Intel Xeon).", "PBEsol single point without a core hole, in VASP, from a semilocal warm-up (144 atoms): 177 s on 16 vCPUs (AMD EPYC)."]}